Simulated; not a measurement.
{"formula": "CaNb2O6", "space_group": "P-31m", "property": "dielectric response", "method": {"name": "r²SCAN perturbation theory, at 0 K", "program": "dft"}, "notes": ["The indices and the reflectance, at normal incidence, hold well below the gap and above the vibrations, and the polarisability is by Clausius and Mossotti's relation. A single permittivity is a mean over directions, and the single index and the reflectance follow from the mean electronic permittivity. The principal indices are listed lowest first, and the birefringence is their spread.", "Tensors have x along a and y in the plane of a and b, and a Born tensor is that of the atom at its site's listed position, with a row for each direction of the field.", "The listed frequencies are harmonic, at Γ and transverse, with each degenerate set given once, and a negative one is imaginary. Stability away from Γ wasn't calculated.", "The remaining notes are on the crystal's structure and ground state.", "In a wide-gap oxide of Ti, V, Nb, Ta, Mo or W, the gap in r²SCAN is typically 0 to 15% below the measured edge of absorption, by our tests."], "caution": "Some of these results are doubtful; see the notes after them.", "values": {"static_permittivity": null, "electronic_permittivity": 4.38, "ionic_permittivity": null, "refractive_index": 2.09, "principal_refractive_indices": [1.799, 2.225, 2.225], "birefringence": 0.426, "reflectance_below_the_gap": 0.125, "electronic_polarisability_Å3_per_formula_unit": 15.1, "static_permittivity_tensor": null, "electronic_permittivity_tensor": [[4.95, 0, 0], [0, 4.95, 0], [0, 0, 3.23]], "born_charges_e": [{"site": "Ca", "mean": 2.81, "tensor": [[2.62, 0, 0], [0, 2.62, 0], [0, 0, 3.18]]}, {"site": "Nb", "mean": 6.27, "tensor": [[7.72, 0, 0], [0, 7.72, 0], [0, 0, 3.35]]}, {"site": "O", "mean": -2.56, "tensor": [[-1.73, 0, -0.71], [0, -4.29, 0], [-0.65, 0, -1.65]]}], "infrared_active_frequencies_cm-1": [182, 189, 235, 265, 398, 510, 554], "permittivity_that_each_adds": null, "other_optical_frequencies_cm-1": [-110, 212, 309, 335, 428, 496, 632, 704, 735], "highest_polar_longitudinal_frequency_cm-1": 746}, "measured": ["Measured on CaNb2O6 (Pbcn): highest zone-centre phonon 904 cm⁻¹ (powder, FT-Raman at room temperature).", "Measured on CaNb2O6 (Pbcn): refractive index 2.07 (along a, alpha index).", "Measured on CaNb2O6 (fersmite, Pbcn): refractive index 2.19 (at 589 nm, greatest principal value, natural mineral, about 6 wt% rare-earth oxides and 2 wt% TiO2).", "Measured on Ca(NbO3)2 (fersmite, Pbcn): refractive index 2.18 (single crystal, greatest principal value)."], "structure": {"cell": {"a": 5.276, "c": 4.953}, "sites": [["Ca", "1a", 0, 0, 0], ["Nb", "2d", "1/3", "2/3", 0.5], ["O", "6k", 0.3695, 0, 0.283]], "relaxed_in": "r²SCAN", "starting_structure": "a calculated one from the Open Quantum Materials Database"}, "ground_state": {"method": "r²SCAN", "program": "dft", "energy_above_hull_meV_per_atom": 47, "magnetic_order": "none"}, "notes_on_the_results": {"notes": ["The static permittivity is too unsure to count as a result. A vibration at Γ is imaginary, at 110i cm⁻¹, so in r²SCAN the crystal would distort, unless zero-point motion or heat holds it. The ions' response holds only at a minimum. Moving the atoms along the vibration at 110i cm⁻¹ would lower the space group to P-3. As calculated, the static permittivity would be 40.1 in the plane of a and b and 9.08 along c, with a mean of 29.7.", "The lowest optical vibration's kinetic energy is 100% Nb, and the highest one's 100% O.", "The structure's symmetry forbids piezoelectricity.", "The remaining notes are on the crystal's structure and ground state.", "The crystal lies 47 meV per atom above another structure of this formula, a measured one (COD 9000191) in space group Pbcn."], "on_the_method": {"known_error": "In our tests against measurements, in r²SCAN, electronic permittivities under 5, in transition metals' compounds, were typically 10% off (4 crystals)."}}, "run_times": {"this_property": ["r²SCAN DFPT Γ-point phonons, permittivity and Born charges with their ground state (9 atoms, 96 k-points, further k-points of its own for the field's response): 15 s on 16 vCPUs (AMD EPYC)."]}}